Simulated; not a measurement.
{"formula": "BiCd3GaO6", "space_group": "R3m", "property": "band gap", "method": {"name": "HSE06, without phonons or spin–orbit coupling, but for the values that name the coupling", "program": "dft", "known_error": "In our tests on 31 oxides and halides of Zn, Cd, Ga, In, Ge, Sn or Sb, HSE06's gap was nearly always narrower than the measured one, by 0.55 eV on average."}, "notes": ["HSE06's band edges were sought on its k-mesh, at points where the ground state's bands lie at or near their edges, and where its own levels pointed to a narrower gap. So a place that symmetry doesn't fix is usually taken from those bands, and is only rough.", "The change that spin–orbit coupling makes to the gap is from HSE06 made self-consistent with it.", "Coordinates of k are in the reciprocal axes of the conventional cell."], "structure": {"cell": {"a": 3.607, "c": 44.142}, "sites": [["Bi", "3a", 0, 0, 0], ["Cd", "3a", 0, 0, 0.1416], ["Cd", "3a", 0, 0, 0.2573], ["Cd", "3a", 0, 0, 0.7428], ["Ga", "3a", 0, 0, 0.8661], ["O", "3a", 0, 0, 0.0919], ["O", "3a", 0, 0, 0.1994], ["O", "3a", 0, 0, 0.3067], ["O", "3a", 0, 0, 0.6932], ["O", "3a", 0, 0, 0.8234], ["O", "3a", 0, 0, 0.9087]], "relaxed_in": "r²SCAN", "starting_structure": "a calculated one, made by putting other elements into a structure from the Materials Project or the Crystallography Open Database and relaxing it with the learned potential PET-OMat"}, "values": {"band_gap_eV": 1.15, "gap_type": "indirect", "valence_top_at": "near k = (0.33, 0.33, 0)", "conduction_bottom_at": "zone-boundary point k = (0, 0, 1.5)", "least_direct_gap_eV": 2.4, "least_direct_gap_at": "zone-boundary point k = (0, 0, 1.5)", "band_gap_with_spin_orbit_eV": 1.04, "least_direct_gap_with_spin_orbit_eV": 2.33}, "ground_state": {"method": "r²SCAN", "program": "dft", "energy_above_hull_meV_per_atom": 100, "band_gap_eV": 0.47, "band_gap_with_spin_orbit_eV": 0.38, "magnetic_order": "none"}, "run_times": {"this_property": ["HSE06 single point with band energies, 2 runs (11 atoms, bands at 2 k-points): 20 s (25 k-points) and 49 s (121 k-points) on 16 vCPUs (Intel Xeon).", "HSE06+SOC single point with band energies (11 atoms, 25 k-points, bands at 2 k-points): 2.6 min on 16 vCPUs (Intel Xeon).", "Together these used 60 vCPU-minutes."]}}